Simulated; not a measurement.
{"formula": "La2AgAl7", "space_group": "P4mm", "property": "relaxed structure and formation energy", "method": {"name": "r²SCAN", "program": "dft", "known_error": "On alloys and other crystals with few anions or none in our tests, it missed measured formation enthalpies by 0.05 eV per atom and volumes by 1.5% on average. Its competing phases and elements may have used one too. Put on one zero, their energies agreed within 0.13 meV per atom in nine of ten, but about one magnetic run in fifty ended in another state."}, "notes": ["A learned potential took the relaxation's first steps, and DFT finished it. No distortion of lower symmetry was looked for, except any that an order of spins or orbitals brings, so the crystal may be unstable against one.", "The hull is built from a list of measured and predicted phases of these elements, in the same method. Most of those were relaxed by a learned potential and then loosely by DFT, which in a few left the potential's cell as it was.", "In our tests the cohesive energies of 22 transition metals missed by 0.4 eV per atom on average, and a compound carries its elements' errors in proportion.", "The states at the Fermi level are averaged over about 0.1 eV.", "A label such as La1 counts that element's sites, in the structure's order.", "The formation energy is relative to double hcp La, fcc Ag and fcc Al.", "Our list of phases has no other structure of this formula, so none was compared."], "values": {"formation_energy_eV_per_atom": -0.436, "energy_above_hull_meV_per_atom": 0, "cohesive_energy_eV_per_atom": 4.02, "band_gap_eV": 0.0, "states_at_fermi_level_per_eV_per_atom": 0.24, "unenhanced_sommerfeld_coefficient_mJ_per_K2_per_mol_of_atoms": 0.56, "density_g_per_cm3": 4.51, "volume_Å3_per_atom": 21.14, "magnetic_order": "none", "dimensions_of_bonding": 3, "is_polar": true, "nearest_neighbours_Å": {"Ag–Al": 2.54, "Al–Al": 2.55, "La–Al": 3.28}, "neighbours": {"La1": "16 Al at 3.33 to 3.55 Å", "La2": "12 Al (4 at 3.28, 4 at 3.45 and 4 at 3.59 Å) and 4 Ag at 3.39 Å", "Ag": "5 Al (1 at 2.54 and 4 at 2.61 Å) and 4 La at 3.39 Å", "Al1": "1 Ag at 2.54 Å, 4 Al at 2.68 Å and 4 La at 3.28 Å", "Al2 and Al3": "5 Al at 2.55 to 2.67 Å and 4 La at 3.33 to 3.34 Å", "Al4": "8 Al (2 at 2.65, 2 at 2.68 and 4 at 3.08 Å) and 4 La (2 at 3.45 and 2 at 3.54 Å) [distorted cuboctahedron]", "Al5": "2 Ag at 2.61 Å, 6 Al (2 at 2.67 and 4 at 3.08 Å) and 4 La (2 at 3.55 and 2 at 3.59 Å) [distorted cuboctahedron]"}, "lowest_mixture_of_other_formulas": [{"formula": "LaAgAl3", "space_group": "Cmcm", "share_of_atoms": 0.5, "formation_energy_eV_per_atom": -0.469, "structure_is_from": "Alexandria"}, {"formula": "La3Al11", "space_group": "Immm", "share_of_atoms": 0.467, "formation_energy_eV_per_atom": -0.414, "structure_is_from": "the Materials Project"}, {"formula": "Al", "share_of_atoms": 0.033}], "energy_above_that_mixture_meV_per_atom": -8}, "structure": {"cell": {"a": 4.36, "c": 11.12}, "sites": [["La", "1a", 0, 0, 0], ["La", "1b", 0.5, 0.5, 0.4911], ["Ag", "1a", 0, 0, 0.619], ["Al", "1a", 0, 0, 0.3905], ["Al", "1b", 0.5, 0.5, 0.1156], ["Al", "1b", 0.5, 0.5, 0.886], ["Al", "2c", 0.5, 0, 0.2506], ["Al", "2c", 0.5, 0, 0.7475]], "relaxed_in": "r²SCAN", "before_relaxation": {"source": "a guess, made by putting other elements into another crystal's structure, and relaxing or resizing it with learned potentials", "space_group": "P4mm", "cell": {"a": 4.367, "c": 10.933}, "sites": [["La", "1a", 0, 0, 0], ["La", "1b", 0.5, 0.5, 0.4956], ["Ag", "1a", 0, 0, 0.6247], ["Al", "1a", 0, 0, 0.3933], ["Al", "1b", 0.5, 0.5, 0.1209], ["Al", "1b", 0.5, 0.5, 0.8873], ["Al", "2c", 0.5, 0, 0.2549], ["Al", "2c", 0.5, 0, 0.7504]]}}, "notes_on_the_results": {"notes": ["The relaxed crystal is itself among the listed phases, one built by analogy with a form of La₂CuAl₇.", "No lower state came from starting with parallel spins.", "It has no gap, as the valence and conduction bands overlap, by at least 0.50 eV."]}, "run_times": {"relaxation_and_ground_state": ["The learned potential PET-MAD, first guess at the structure, which DFT may not use (10 atoms): 11 s on 4 vCPUs (AMD EPYC).", "r²SCAN single point, 5 runs (10 atoms): from 10 s (144 k-points, light settings) to 24 s (144 k-points, spin-polarised, light settings) on 4 vCPUs (AMD EPYC), summing to 87 s.", "r²SCAN relaxation (10 atoms, 196 k-points, 6 steps): 11 s on 16 vCPUs (AMD EPYC).", "r²SCAN single point with band energies, 2 runs (10 atoms, 200 k-points): 13 s (bands at 121 k-points) and 28 s (bands at 357 k-points) on 16 vCPUs (AMD EPYC).", "r²SCAN single point with band energies, 2 runs (10 atoms, 200 k-points): 16 s (bands at 40 k-points) and 18 s (bands at 24 k-points) on 4 vCPUs (AMD EPYC).", "Together these used 23 vCPU-minutes."]}}